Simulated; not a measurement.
{"formula": "BaMnO3", "space_group": "P6_3/mmc", "property": "relaxed structure and ground state", "method": {"name": "HSEsol", "program": "dft", "in_general": "The crystal is relaxed with density functional theory in a plane-wave PAW code, using HSEsol, a hybrid of PBEsol with a quarter of exact exchange at short range, with spin. DFT starts from a learned potential's guess (PET-MAD or PET-OMat) where that lies near the starting structure, and from the starting structure too where the guess goes far. A few collinear magnetic orders are tried wherever a moment survives, and the relaxation keeps the starting symmetry unless such an order lowers it. All this is at 0 K, for perfectly ordered crystals, without zero-point energy, spin–orbit coupling, a Hubbard U or long-range dispersion forces. Here r²SCAN relaxes each crystal first and searches its magnetic orders. HSEsol then relaxes it again on a coarser k-mesh, and its energy is corrected to the usual mesh by the change that r²SCAN shows between the two. In HSE06, where we tested it, that leaves an error of about 2 meV per atom in an insulator, and up to 20 in a metal. Where both functionals give a crystal no moments and a gap of over 0.15 eV, and r²SCAN shows that the coarser mesh displaces its structure, that is corrected in the same way.", "caveats": ["HSEsol keeps HSE06's screening length, which HSE06's authors chose partly by its agreement with 13 solids' measured band gaps, and this crystal may have been among them."]}, "values": {"volume_Å3_per_atom": 13.14, "density_g_per_cm3": 6.07, "formation_energy_eV_per_atom": -2.426, "band_gap_eV": 3.99, "least_direct_gap_eV": 3.99, "magnetic_order": "antiferromagnetic", "net_spin_moment_μB_per_formula_unit": 0.0, "largest_atomic_spin_moment_μB": 2.49}, "structure": {"cell": {"a": 5.64, "c": 4.77}, "sites": [["Ba", "2c", "1/3", "2/3", 0.25], ["Mn", "2a", 0, 0, 0], ["O", "6h", 0.852, 0.704, 0.25]], "relaxed_in": "HSEsol", "starting_structure": "a calculated one from the Materials Project", "before_relaxation": {"space_group": "P6_3mc", "cell": {"a": 5.721, "c": 4.882}, "sites": [["Ba", "2b", "1/3", "2/3", 0], ["Mn", "2a", 0, 0, 0.2344], ["O", "6c", 0.1477, 0.8523, 0.4842]]}}, "measured": ["Measured at an unlisted temperature: a = 5.699 Å and c = 4.815 Å (Cussen and Battle, Chemistry of Materials 12, 831, 2000; COD 4002228). The relaxed volume is 3.0% smaller. In the measured cell, the relaxed fractional coordinates put every atom within 0.02 Å of its measured place."], "notes_on_the_results": {"notes": ["Relaxed BaMnO₃: space group P6_3/mmc, 10 atoms in the primitive cell, 13.14 Å³ per atom, 6.07 g/cm³", "The crystal began in space group P6_3mc with 10 atoms in the primitive cell, and ended within 0.03 Å of this higher symmetry.", "Neighbours: Ba has 12 O (6 at 2.83 and 6 at 2.99 Å) [BaO₁₂ anticuboctahedron]. Mn has 6 O at 1.87 Å [MnO₆ octahedron, angles 84 to 96°]. O has 2 Mn at 1.87 Å (79° apart) and 4 Ba (2 at 2.83 and 2 at 2.99 Å). The shortest Mn–Mn distance is 2.39 Å and Ba–Mn 3.47 Å.", "DFT ends in this structure both from the starting structure and from a learned potential's guess.", "Formation energy: −2.426 eV per atom, from bcc Ba (space group Im-3m), antiferromagnetic δ-Mn (space group Im-3m, not its usual form) and O₂ molecules.", "Magnetism: antiferromagnetic, with no net moment. Spins are opposed in all of the Mn–Mn pairs at 2.39 Å. The spins form alternating (102) layers, 2.1 Å apart. The moments within atomic spheres, whose radii are about 0.4 of each atom's shortest bond and so grow with it, are Mn ±2.49 μB. r²SCAN searched the magnetic orders from seven collinear starts, and its best with opposed spins was then relaxed in HSEsol, as were parallel spins. In HSEsol it lies 136 meV per Mn below them. In r²SCAN itself, the best order with opposed spins lies 160 meV per Mn below parallel spins.", "r²SCAN had relaxed the crystal to 13.58 Å³ per atom.", "The first relaxation, in r²SCAN, removed the written distortion, so HSEsol was also started from the starting structure. That start ended within 4 meV per atom of the first, which is too near to rank them on these k-meshes. The first one's result is given.", "Band gap (HSEsol): 3.99 eV, direct. That is in the zone of the magnetic cell, which is twice as large as the crystal's primitive cell and folds its bands. On this structure r²SCAN's gap is 2.73 eV, and its least direct gap is 2.86 eV."]}, "run_times": {"this_calculation": ["The learned potential PET-OMat, first guess at the structure, which DFT may not use (10 atoms): 10 s on 4 vCPUs (Intel Xeon).", "r²SCAN single point, 23 runs: from 5 s (10 atoms, 4×4×4 k-mesh, light settings) to 20 s (10 atoms, 392 k-points, spin-polarised) on 4 vCPUs, summing to 4.2 min.", "r²SCAN single point, 4 runs (20 atoms, 144 k-points, spin-polarised): 9 to 22 s each on 16 vCPUs, summing to 58 s.", "r²SCAN relaxation, 3 runs (10 atoms, spin-polarised): from 9 s (80 k-points, 2 steps) to 15 s (80 k-points, 7 steps) on 4 vCPUs (AMD EPYC), summing to 35 s.", "r²SCAN relaxation, 3 runs (spin-polarised): from 9 s (10 atoms, 392 k-points, 2 steps) to 15 s (20 atoms, 36 k-points, 7 steps) on 16 vCPUs (AMD EPYC), summing to 39 s.", "HSEsol single point, 12 runs (spin-polarised): from 32 s (10 atoms, 4×4×4 k-mesh) to 5.0 min (20 atoms, 32 k-points) on 16 vCPUs, summing to 21 min.", "PBEsol+U single point, 6 runs (spin-polarised): from 5 s (10 atoms, 3×3×3 k-mesh) to 10 s (20 atoms, 12 k-points) on 4 vCPUs (AMD EPYC), summing to 38 s.", "HSEsol relaxation, 4 runs (spin-polarised): from 2.0 min (10 atoms, 4×4×4 k-mesh, 5 steps) to 12 min (20 atoms, 32 k-points, 6 steps) on 16 vCPUs, summing to 28 min.", "r²SCAN single point with band energies, 2 runs (20 atoms, 144 k-points, spin-polarised): 16 s (bands at 23 k-points) and 23 s (bands at 72 k-points) on 16 vCPUs (AMD EPYC).", "HSEsol single point with band energies (20 atoms, 32 k-points, bands at 2 k-points, spin-polarised): 2.2 min on 16 vCPUs (AMD EPYC).", "Together these used 15 vCPU-hours."]}}